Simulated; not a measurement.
{"what": "Decomposition of Ru(tmm)(CO)3 in the gas", "formula": "RuC7H6O3", "abbreviations": {"tmm": "trimethylenemethane, C4H6"}, "about": "The first step by which one uncharged molecule falls into two, in the gas, which competes with atomic layer deposition. Routes of several steps, chains of radicals, reactions between molecules and those on surfaces weren't searched, and any of them can be far faster. The molecule is a precursor, a co-reactant or a possible by-product of a cycle that deposits a conductor, and may never have been made. Formulas show which atoms are joined, and no multiple bonds.", "method": {"program": "The DFT code, in Gaussian basis sets, with all electrons and scalar relativity (X2C), but for the values that are marked as in plane waves.", "search": "The learned potential OrbMol-v2 searched each species' shapes, conformers and spins. It also ranked the breaking of every bond outside a ring, and the usual eliminations, in which an atom or group moves through a ring of up to six to another that then leaves. It sought the saddles of up to six with low products. DFT followed the loss of each ligand from a metal, and what the potential found likeliest of the rest. Retro-ene steps, those that break two bonds of a ring, and most within one alkyl group weren't searched.", "structures": "The lowest few forms of each low spin, and the saddles, were relaxed in PBE0-D3(BJ), which also gave the harmonic vibrations. That used x2c-TZVPPall on C and H, and the energies' basis on other atoms.", "energies": "Single points on those structures, each with a search for lower electronic states, in x2c-TZVPPall (quadruple zeta from K on) with added diffuse functions, and with no counterpoise correction. Open shells are unrestricted, and so is a singlet where that lowers it. Each species has the spin that is lowest in ωB97M-V, which is the main method, and a saddle has the molecule's. ωB97M(2) is a double hybrid, which can fail badly for a partly filled d shell.", "CCSD(T)": "On restricted Hartree–Fock orbitals, in x2c-TZVPPall, plus MP2's change on going to x2c-QZVPPall with added diffuse functions. Hf to Hg instead have cc-pwCVTZ-PP and cc-pwCVQZ-PP, with core potentials. The valence is correlated, with any shells just under it. It isn't extrapolated to a complete basis.", "plane_waves": "Four functionals that are used on metals' surfaces are shown for comparison, and enter no rate. They are PAW single points on the same structures and spins, with 10 Å or more between periodic images, and cutoffs centred on 510 or 570 eV. RPBE has no dispersion, and optB88-vdW is close kin to rev-vdW-DF2, so their agreement shows little.", "thermal_terms": "An ideal gas of rigid rotors with unscaled harmonic vibrations, in one conformer. The entropy of modes under about 100 cm⁻¹ is damped by Grimme's formula. All the methods share these terms, and the spin–orbit shift.", "charges_and_bond_orders": "Intrinsic charges come from the DFT code's own form of intrinsic atomic orbitals, and bond orders are Wiberg–Mayer indices in similar orbitals.", "rates": "A channel with a saddle has transition-state theory's rate, with no tunnelling. One without is a rough ceiling, as no path was calculated: the equilibrium constant, times the rate at which its products would rejoin at every collision of hard spheres 5 Å across. That ceiling and kT/h cap every channel. A barrier to rejoining, a change of spin or the need to line up can make the real rate lower by powers of ten. Each is then slowed to 100 Pa of N2 by Lindemann and Hinshelwood's formula, with strong collisions and harmonic states. They're forward rates alone, and an error of 10 kJ/mol changes one 8-fold at 300 °C. The shared entropies' error can be tenfold too, and isn't in the spread."}, "check_against_measurements": "On 25 measured binding enthalpies of neutral ligands (mostly CO on transition metals, and amines and ethers on group 13), ωB97M-V is off by a mean of 13 kJ/mol (12%), and misses the marks that were set beforehand. On 30 measured transition metals' bond enthalpies (nearly all to F, Cl or methyl, and none of them to Zr or Hf), ωB97M-V is off by a mean of 18 kJ/mol (4.8%), and passes the marks that were set beforehand. Against 5 measured rates of silanes' and aluminium alkyls' eliminations at high pressure, the rates were off by a mean factor of 18.1 in ωB97M-V, 19.8 in PBE0-D3(BJ) and 86.0 in r²SCAN-D4. As free-energy barriers, in ωB97M-V, 8 differences between them of over 0.2 eV (0.68 on average) were 29% off, and 100% had the right sign. So ωB97M-V missed our pass mark (tenfold, with differences under 50% off and 85% right in sign). No transition metal's rate was checked, nor the slowing at low pressure.", "searched": {"starts_of_the_molecule": 34, "channels_ranked_by_the_learned_potential": 5, "saddles_sought": 0, "saddles_that_it_found": 0}, "doubts": ["Some of these results are doubtful; see the notes after them."], "channels": [{"reaction": "Ru(tmm)(CO)3 → Ru(tmm)(CO)2 + CO", "how": "a ligand leaves the metal", "products_less_the_molecule": {"enthalpy_at_298_K_kJ_per_mol": {"ωB97M-V": 177.1, "PBE0-D3(BJ)": 197.3, "r²SCAN-D4": 202.2, "ωB97M(2)": 192.5, "CCSD(T)": 182.1}, "agreement": "They agree on its sign, and span 25 kJ/mol, or 14% of ωB97M-V's.", "the_same_in_plane_waves": {"rev-vdW-DF2": 195.7, "r²SCAN+rVV10": 204.8, "optB88-vdW": 191.1, "RPBE": 163.9}, "spin–orbit_shift_within_those_kJ_per_mol (self-consistent two-component PBE0's)": -0.3, "PBE0-D3(BJ)_entropy_at_298_K_and_1_bar_J_per_mol_K": 165}, "ceiling_on_the_forward_rate_at_300_°C": {"log10_per_s_in_100_Pa_of_N2": {"ωB97M-V": 2.4, "PBE0-D3(BJ)": 0.6, "r²SCAN-D4": 0.2, "ωB97M(2)": 1.1, "CCSD(T)": 2.0}, "in_ωB97M-V": {"at_high_pressure": {"log10_per_s": 2.5, "Arrhenius_energy_kJ_per_mol": 176, "log10_of_the_prefactor_per_s": 18.5}, "log10_of_the_share_of_10_Pa_of_this_reactant_that_this_step_alone_would_split_at_equilibrium": -1.7}}}, {"reaction": "Ru(tmm)(CO)3 → Ru(CO)3 + tmm", "how": "a ligand leaves the metal", "products_less_the_molecule": {"enthalpy_at_298_K_kJ_per_mol": {"ωB97M-V": 442.4, "PBE0-D3(BJ)": 418.9, "r²SCAN-D4": 402.3, "ωB97M(2)": 479.8, "CCSD(T)": 459.6}, "agreement": "They agree on its sign, and span 77 kJ/mol, or 18% of ωB97M-V's.", "the_same_in_plane_waves": {"rev-vdW-DF2": 428.9, "r²SCAN+rVV10": 411.7, "optB88-vdW": 414.5, "RPBE": 354.7}, "spin–orbit_shift_within_those_kJ_per_mol (self-consistent two-component PBE0's)": -0.1, "PBE0-D3(BJ)_entropy_at_298_K_and_1_bar_J_per_mol_K": 215}, "spin": "Reaching the products' lowest spins needs a change of spin, whose crossing wasn't calculated.", "ceiling_on_the_forward_rate_at_300_°C": {"log10_per_s_in_100_Pa_of_N2": {"ωB97M-V": -19.1, "PBE0-D3(BJ)": -17.0, "r²SCAN-D4": -15.5, "ωB97M(2)": -22.5, "CCSD(T)": -20.7}, "in_ωB97M-V": {"at_high_pressure": {"log10_per_s": -19.1, "Arrhenius_energy_kJ_per_mol": 444, "log10_of_the_prefactor_per_s": 21.3}, "log10_of_the_share_of_10_Pa_of_this_reactant_that_this_step_alone_would_split_at_equilibrium": -12.4}}}], "these_channels_together": {"conditions": "10 Pa of the vapour in 100 Pa of N2. In ωB97M-V at 300 °C the fastest is Ru(tmm)(CO)3 → Ru(tmm)(CO)2 + CO, which has only a ceiling. It's for single molecules, with no oligomer counted.", "fastest_of_them_at_300_°C": "the same in every method", "log10_of_the_ceiling_on_the_forward_rate_per_s": {"100 °C": {"ωB97M-V": -6.2, "PBE0-D3(BJ)": -9.0, "r²SCAN-D4": -9.7, "ωB97M(2)": -8.3, "CCSD(T)": -6.9}, "200 °C": {"ωB97M-V": -0.9, "PBE0-D3(BJ)": -3.2, "r²SCAN-D4": -3.7, "ωB97M(2)": -2.6, "CCSD(T)": -1.5}, "300 °C": {"ωB97M-V": 2.4, "PBE0-D3(BJ)": 0.6, "r²SCAN-D4": 0.2, "ωB97M(2)": 1.1, "CCSD(T)": 2.0}, "400 °C": {"ωB97M-V": 4.6, "PBE0-D3(BJ)": 3.3, "r²SCAN-D4": 2.9, "ωB97M(2)": 3.6, "CCSD(T)": 4.3}}, "spread_across_methods_in_powers_of_ten": {"100 °C": 3.5, "200 °C": 2.8, "300 °C": 2.3, "400 °C": 1.7}, "°C_at_which_the_ceiling_on_the_forward_rate_reaches_0.01_per_s": {"ωB97M-V": 175, "PBE0-D3(BJ)": 225, "r²SCAN-D4": 240, "ωB97M(2)": 215, "CCSD(T)": 190}, "°C_at_which_Ru(tmm)(CO)3 → Ru(tmm)(CO)2 + CO_alone_would_split_1%_of_10_Pa_of_its_reactant_at_equilibrium": {"ωB97M-V": 280, "PBE0-D3(BJ)": 340, "r²SCAN-D4": 355, "ωB97M(2)": 325, "CCSD(T)": 295}}, "species": [{"species": "Ru(tmm)(CO)3", "spin_in_ωB97M-V": "singlet", "spins_relaxed_in_DFT": ["singlet"], "in_PBE0-D3(BJ)": {"ligands": [{"ligand": "tmm", "count": 1, "distances_Å": {"Ru–C": [2.067, 2.222, 2.222, 2.223]}, "summed_bond_order": 1.6, "intrinsic_charge_e": -0.45}, {"ligand": "CO", "count": 3, "distances_Å": {"Ru–C": [1.914]}, "summed_bond_order": 0.86, "intrinsic_charge_e": -0.07}], "centre's_charge_e": {"intrinsic": 0.66, "Bader": 0.81}, "dipole_moment_D": 1.61, "highest_filled_level_eV": -7.58, "orbital_gap_eV": 6.75, "zero_point_energy_kJ_per_mol": 299.6, "entropy_at_298_K_J_per_mol_K": 428, "atoms_Å": "Ru 0.000 0.000 0.000; C 2.150 -0.525 0.205; H 2.691 0.085 0.917; H 2.655 -0.709 -0.735; C 1.235 -1.505 0.695; C 0.457 -2.153 -0.311; H 0.921 -2.377 -1.263; H -0.335 -2.825 -0.003; C 0.504 -1.112 1.856; H -0.286 -1.758 2.216; H 1.005 -0.517 2.610; C 0.110 1.763 0.736; O 0.205 2.798 1.199; C -1.902 -0.171 0.124; O -3.028 -0.309 0.217; C 0.053 0.527 -1.839; O 0.113 0.811 -2.939"}}, {"species": "Ru(tmm)(CO)2", "spin_in_ωB97M-V": "singlet", "spins_relaxed_in_DFT": ["singlet"], "in_PBE0-D3(BJ)": {"ligands": [{"ligand": "tmm", "count": 1, "distances_Å": {"Ru–C": [2.05, 2.105, 2.232, 2.232]}, "summed_bond_order": 1.92, "intrinsic_charge_e": -0.38}, {"ligand": "CO", "count": 2, "distances_Å": {"Ru–C": [1.893]}, "summed_bond_order": 0.98, "intrinsic_charge_e": -0.1}], "centre's_charge_e": {"intrinsic": 0.58, "Bader": 0.73}, "atoms_Å": "Ru 0.000 0.000 0.000; C 2.142 -0.572 0.258; H 2.670 -0.024 1.028; H 2.665 -0.687 -0.686; C 1.184 -1.545 0.641; C 0.416 -2.159 -0.382; H 0.872 -2.337 -1.350; H -0.384 -2.833 -0.104; C 0.366 -1.105 1.754; H -0.460 -1.732 2.067; H 0.838 -0.538 2.548; C 0.099 1.739 0.740; O 0.178 2.742 1.280; C -1.890 -0.090 0.002; O -3.024 -0.202 0.094"}}, {"species": "CO", "spin_in_ωB97M-V": "singlet", "in_PBE0-D3(BJ)": {"bond_lengths_Å": {"C–O": [1.12]}, "atoms_Å": "C 0.000 0.000 0.000; O -1.112 0.001 -0.160"}}, {"species": "Ru(CO)3", "spin_in_ωB97M-V": "singlet", "spins_relaxed_in_DFT": ["singlet", "triplet"], "other_low_spins'_electronic_energies_over_it_kJ_per_mol": {"triplet": {"ωB97M-V": 30.9, "PBE0-D3(BJ)": 32.8, "r²SCAN-D4": 33.7, "ωB97M(2)": 53.0}}, "in_PBE0-D3(BJ)": {"ligands": [{"ligand": "CO", "count": 1, "distances_Å": {"Ru–C": [1.799]}, "summed_bond_order": 1.38, "intrinsic_charge_e": 0.01}, {"ligand": "CO", "count": 2, "distances_Å": {"Ru–C": [1.917]}, "summed_bond_order": 0.94, "intrinsic_charge_e": -0.09}], "centre's_charge_e": {"intrinsic": 0.17, "Bader": 0.53}, "atoms_Å": "Ru 0.000 0.000 0.000; C 1.602 0.596 0.563; O 2.620 0.991 0.909; C 0.914 -1.406 -0.930; O 1.481 -2.322 -1.303; C -0.750 0.625 1.651; O -1.107 0.837 2.713"}}, {"species": "tmm", "spin_in_ωB97M-V": "triplet", "in_PBE0-D3(BJ)": {"bond_lengths_Å": {"C–H": [1.08], "C–C": [1.41]}, "atoms_Å": "C 0.000 0.000 0.000; H -0.085 -0.081 1.075; H 0.227 0.970 -0.422; C -0.180 -1.124 -0.826; C -0.065 -0.997 -2.222; H -0.200 -1.851 -2.871; H 0.161 -0.042 -2.676; C -0.475 -2.375 -0.256; H -0.617 -3.250 -0.876; H -0.568 -2.490 0.816"}}], "relaxed_again_in_plane_waves": {"method": "From the same search, relaxed in rev-vdW-DF2 with the spin held, and with vibrations by finite differences. Its entropy is harmonic, at 1 bar, with softer modes raised to 50 cm⁻¹.", "species": [{"species": "Ru(tmm)(CO)3", "in_rev-vdW-DF2": {"spin": "singlet", "entropy_at_298_K_J_per_mol_K": 448, "wavenumbers_cm⁻¹_(imaginary_as_negative)": "71 72 80 88 98 98 338 338 379 420 420 425 458 460 460 470 470 535 535 548 741 771 796 797 877 877 903 939 968 1015 1015 1334 1335 1454 1454 1465 1986 1986 2052 3049 3049 3053 3138 3139 3140"}}]}, "notes_on_the_results": {"doubts": ["The energy of Ru(tmm)(CO)3 → Ru(CO)3 + tmm by ωB97M(2) lies 37 kJ/mol outside the other functionals' 421 to 461 (all electronic). Either side may be wrong.", "In PBE0-D3(BJ), tmm has a rearranged form, with 1 C–C bond formed, that is about 99 kJ/mol lower. The values are for the intact form."]}, "run_times": ["search over shapes, conformers and spins, with the learned potential OrbMol-v2, 5 runs (2 to 17 atoms): 9 to 249 s each on 4 vCPUs (AMD EPYC, Intel Xeon).", "rev-vdW-DF2 relaxations and vibrations in plane waves, in the DFT code (17 atoms): 1,546 s on 8 vCPUs (AMD EPYC).", "single points in four functionals in plane waves, in the DFT code, 6 runs (2 to 17 atoms): 57 to 160 s each on 8 vCPUs (AMD EPYC).", "PBE0-D3(BJ) relaxations and vibrations, in the DFT code, 2 runs (15 to 17 atoms): 212 to 220 s each on 8 vCPUs (AMD EPYC).", "single points in four functionals, with PBE0's charges and bond orders, in the DFT code, 2 runs (15 to 17 atoms): 145 to 206 s each on 8 vCPUs (AMD EPYC).", "survey of the ways to fall apart, with the learned potential OrbMol-v2 (17 atoms): 46 s on 4 vCPUs (AMD EPYC).", "PBE0 single points without and with spin–orbit coupling, in the DFT code (17 atoms): 13 s on 8 vCPUs (AMD EPYC).", "CCSD(T) in a triple-zeta basis, and MP2 in a quadruple-zeta one, in the DFT code (17 atoms): 361 s on 32 vCPUs (AMD EPYC).", "PBE0 single points without and with spin–orbit coupling, in the DFT code, 4 runs (2 to 15 atoms): 4 to 26 s each on 4 vCPUs (AMD EPYC).", "CCSD(T) in a triple-zeta basis, and MP2 in a quadruple-zeta one, in the DFT code, 2 runs (7 to 15 atoms): 66 to 320 s each on 16 vCPUs (AMD EPYC).", "PBE0-D3(BJ) relaxations and vibrations, in the DFT code, 3 runs (2 to 10 atoms): 9 to 2,728 s each on 4 vCPUs (AMD EPYC).", "single points in four functionals, with PBE0's charges and bond orders, in the DFT code, 4 runs (2 to 10 atoms): 7 to 179 s each on 4 vCPUs (AMD EPYC).", "CCSD(T) in a triple-zeta basis, and MP2 in a quadruple-zeta one, in the DFT code (2 atoms): 4 s on 4 vCPUs (AMD EPYC).", "CCSD(T) in a triple-zeta basis, and MP2 in a quadruple-zeta one, in the DFT code (10 atoms): 41 s on 8 vCPUs (AMD EPYC)."]}